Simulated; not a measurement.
{"material": "amorphous Al₀.₅La₀.₅O₁.₂₉N₀.₁₄ on GaN", "family": "amorphous insulators on GaN and silicon carbide", "design": {"channel": "GaN", "host": "Al", "guest": "La", "share": 0.5, "nitrogen": 0.1}, "what": "one periodic stack of amorphous Al₀.₅La₀.₅O₁.₂₉N₀.₁₄ and GaN(0001), with two interfaces", "formula": "Al23Ga120La23H18N128O66", "method": "Quenched from the melt with the learned potential PET-MAD, and partly relaxed in r²SCAN with the channel's inner planes held. The barriers use this stack's line-up, HSE06 edges for the channel, and dielectric-dependent PBE0 edges for the vibrating glass. The channel is two mirrored halves, whose backs are capped with hydrogen and face each other across a gap.", "check_against_measurements": {"summary": "Barriers for holes were compared with 18 photoemission values from three groups, mostly of simple oxides on GaN. A change of insulator within one group's values was 0.63 eV off, against 1.03 eV for predicting no change, but among the metal oxides alone it was hardly better than predicting no change. Barriers for electrons failed the same check (1.6 eV off, no better than no change), and oxynitrides, the interface's own dipole and the other properties are unchecked.", "properties": {"barrier for holes": {"bar": "missed, with an error in a change of 0.63 eV, where 0.5 was allowed and predicting no change gives 1.03", "least_change_taken_as_resolved": "0.65 eV"}}, "failed": {"barrier for electrons": "an error in a change of 1.63 eV, against a bar of 0.50 and 1.60 for predicting no change"}}, "known_limit": "Against 12 measured cases on GaN and SiC, ten of this method's conduction edges were within about 0.8 eV, as often high as low. MgO's was about 3 eV too low, and that of an oxide of Al and Ti 1.5 eV too high. So a change in the barrier for electrons between insulators was no better than predicting none.", "caveats": ["By our own rule, a cell is partly crystallised if its cations' strongest Bragg peak is over half a perfect crystal's. Glassy ones have 0.15 to 0.4 of it, and some lie between.", "The hybrid's gaps of these glasses can miss those of real films by about 2 eV either way. Silica's is 9.9 eV against a measured 8.9 (Afanas'ev and Stesmans, 2000), and MgO's barriers on GaN are 2.3 eV for holes and 0.1 for electrons, against a measured 1.2 and 2.8 (Supardan and colleagues, 2019)."], "against_photoemission": "This very pair wasn't compared. In the check's Al₂O₃ on GaN, the insulator's conduction edge over the channel's valence edge is 0.13 eV above the median of 3 series of measurements (whose values span 0.8 eV), and the barrier for holes is within 0.1 eV of the median of 2 series of measurements (whose values span 0.8 eV). In the check's Al₀.₆₄Ti₀.₃₆O₁.₆₈ on GaN, the insulator's conduction edge over the channel's valence edge is 1.55 eV above one group's measured value, and the barrier for holes is 0.66 eV above one group's measured value. In the check's La₂O₃ on GaN, the barrier for holes is 0.97 eV below one group's measured value. Nitrogen moves the valence edge, and this design may miss by another amount.", "quench_ps": 13.8, "partly_crystallised": false, "strongest_bragg_peak_of_the_cations": 0.177, "barriers_ev": {"electrons": 2.315, "holes": -0.312}, "r2scan_gap_at_one_k_point_ev": 0.952, "largest_force_left_ev_angstrom": 0.185, "structure_from_learned_potential": {"lattice_angstrom": [[9.567, 5.524, 0.0], [-9.567, 5.524, 0.0], [0.0, 0.0, 47.527]], "sites_fractional": [["Ga", 0.982, 0.4739, 0.5902], ["Ga", 0.1614, 0.821, 0.5924], ["Ga", 0.9967, 0.9977, 0.5897], ["Ga", 0.1725, 0.3308, 0.5891], ["Ga", 0.3261, 0.6585, 0.5926], ["Ga", 0.3358, 0.1623, 0.59], ["Ga", 0.5038, 0.5004, 0.5886], ["Ga", 0.6652, 0.8321, 0.5951], ["Ga", 0.5025, 0.9981, 0.5826], ["Ga", 0.6705, 0.3358, 0.5925], ["Ga", 0.8362, 0.6671, 0.5884], ["Ga", 0.8462, 0.1857, 0.5914], ["N", 0.156, 0.6521, 0.5784], ["N", 0.3305, 0.9916, 0.5773], ["N", 0.1687, 0.1606, 0.5771], ["N", 0.3374, 0.4997, 0.5765], ["N", 0.4979, 0.8278, 0.5778], ["N", 0.5018, 0.3307, 0.5772], ["N", 0.6699, 0.6718, 0.5768], ["N", 0.829, 0.0044, 0.5793], ["N", 0.6671, 0.1684, 0.5773], ["N", 0.8297, 0.4966, 0.5761], ["N", 0.0033, 0.8341, 0.577], ["N", 0.0119, 0.3312, 0.5734], ["Ga", 0.1651, 0.664, 0.5368], ["Ga", 0.3308, 0.9986, 0.5352], ["Ga", 0.1666, 0.1662, 0.5357], ["Ga", 0.3333, 0.4999, 0.5357], ["Ga", 0.5001, 0.8298, 0.5356], ["Ga", 0.5008, 0.3333, 0.5358], ["Ga", 0.6673, 0.6681, 0.5358], ["Ga", 0.8318, 0.0005, 0.5369], ["Ga", 0.669, 0.1694, 0.5352], ["Ga", 0.8331, 0.4994, 0.5353], ["Ga", 0.0009, 0.8336, 0.5357], ["Ga", 0.0017, 0.3335, 0.5341], ["N", 0.0, 0.5, 0.5222], ["N", 0.1667, 0.8333, 0.5222], ["N", 0.0, 0.0, 0.5222], ["N", 0.1667, 0.3333, 0.5222], ["N", 0.3333, 0.6667, 0.5222], ["N", 0.3333, 0.1667, 0.5222], ["N", 0.5, 0.5, 0.5222], ["N", 0.6667, 0.8333, 0.5222], ["N", 0.5, 0.0, 0.5222], ["N", 0.6667, 0.3333, 0.5222], ["N", 0.8333, 0.6667, 0.5222], ["N", 0.8333, 0.1667, 0.5222], ["Ga", 0.0, 0.5, 0.4811], ["Ga", 0.1667, 0.8333, 0.4811], ["Ga", 0.0, 0.0, 0.4811], ["Ga", 0.1667, 0.3333, 0.4811], ["Ga", 0.3333, 0.6667, 0.4811], ["Ga", 0.3333, 0.1667, 0.4811], ["Ga", 0.5, 0.5, 0.4811], ["Ga", 0.6667, 0.8333, 0.4811], ["Ga", 0.5, 0.0, 0.4811], ["Ga", 0.6667, 0.3333, 0.4811], ["Ga", 0.8333, 0.6667, 0.4811], ["Ga", 0.8333, 0.1667, 0.4811], ["N", 0.1667, 0.6667, 0.4676], ["N", 0.3333, 1.0, 0.4676], ["N", 0.1667, 0.1667, 0.4676], ["N", 0.3333, 0.5, 0.4676], ["N", 0.5, 0.8333, 0.4676], ["N", 0.5, 0.3333, 0.4676], ["N", 0.6667, 0.6667, 0.4676], ["N", 0.8333, 1.0, 0.4676], ["N", 0.6667, 0.1667, 0.4676], ["N", 0.8333, 0.5, 0.4676], ["N", 0.0, 0.8333, 0.4676], ["N", 1.0, 0.3333, 0.4676], ["Ga", 0.1667, 0.6667, 0.4264], ["Ga", 0.3333, 1.0, 0.4264], ["Ga", 0.1667, 0.1667, 0.4264], ["Ga", 0.3333, 0.5, 0.4264], ["Ga", 0.5, 0.8333, 0.4264], ["Ga", 0.5, 0.3333, 0.4264], ["Ga", 0.6667, 0.6667, 0.4264], ["Ga", 0.8333, 1.0, 0.4264], ["Ga", 0.6667, 0.1667, 0.4264], ["Ga", 0.8333, 0.5, 0.4264], ["Ga", 0.0, 0.8333, 0.4264], ["Ga", 1.0, 0.3333, 0.4264], ["N", 0.0, 0.5, 0.4129], ["N", 0.1667, 0.8333, 0.4129], ["N", 0.0, 0.0, 0.4129], ["N", 0.1667, 0.3333, 0.4129], ["N", 0.3333, 0.6667, 0.4129], ["N", 0.3333, 0.1667, 0.4129], ["N", 0.5, 0.5, 0.4129], ["N", 0.6667, 0.8333, 0.4129], ["N", 0.5, 0.0, 0.4129], ["N", 0.6667, 0.3333, 0.4129], ["N", 0.8333, 0.6667, 0.4129], ["N", 0.8333, 0.1667, 0.4129], ["Ga", 0.0, 0.5, 0.3718], ["Ga", 0.1667, 0.8333, 0.3718], ["Ga", 0.0, 0.0, 0.3718], ["Ga", 0.1667, 0.3333, 0.3718], ["Ga", 0.3333, 0.6667, 0.3718], ["Ga", 0.3333, 0.1667, 0.3718], ["Ga", 0.5, 0.5, 0.3718], ["Ga", 0.6667, 0.8333, 0.3718], ["Ga", 0.5, 0.0, 0.3718], ["Ga", 0.6667, 0.3333, 0.3718], ["Ga", 0.8333, 0.6667, 0.3718], ["Ga", 0.8333, 0.1667, 0.3718], ["N", 0.1667, 0.6667, 0.3583], ["N", 0.3333, 1.0, 0.3583], ["N", 0.1667, 0.1667, 0.3583], ["N", 0.3333, 0.5, 0.3583], ["N", 0.5, 0.8333, 0.3583], ["N", 0.5, 0.3333, 0.3583], ["N", 0.6667, 0.6667, 0.3583], ["N", 0.8333, 1.0, 0.3583], ["N", 0.6667, 0.1667, 0.3583], ["N", 0.8333, 0.5, 0.3583], ["N", 0.0, 0.8333, 0.3583], ["N", 1.0, 0.3333, 0.3583], ["H", 0.3333, 1.0, 0.3368], ["H", 0.1667, 0.1667, 0.3368], ["H", 0.3333, 0.5, 0.3368], ["H", 0.5, 0.8333, 0.3368], ["H", 0.6667, 0.6667, 0.3368], ["H", 0.6667, 0.1667, 0.3368], ["H", 0.8333, 0.5, 0.3368], ["H", 0.0, 0.8333, 0.3368], ["H", 1.0, 0.3333, 0.3368], ["Ga", 0.9935, 0.492, 0.0013], ["Ga", 0.1607, 0.8231, 0.9988], ["Ga", 0.0004, 0.9959, 0.0027], ["Ga", 0.1678, 0.3279, 0.0001], ["Ga", 0.3346, 0.6641, 0.0014], ["Ga", 0.3305, 0.1613, 0.0036], ["Ga", 0.5021, 0.5028, 0.998], ["Ga", 0.6693, 0.8317, 0.9997], ["Ga", 0.4928, 0.991, 0.0001], ["Ga", 0.6601, 0.3265, 0.0023], ["Ga", 0.8323, 0.6616, 0.9999], ["Ga", 0.8293, 0.161, 0.0036], ["N", 0.1627, 0.6586, 0.0135], ["N", 0.3267, 0.9906, 0.0139], ["N", 0.1656, 0.1632, 0.015], ["N", 0.3333, 0.496, 0.013], ["N", 0.5038, 0.8323, 0.0135], ["N", 0.4969, 0.3337, 0.0133], ["N", 0.6669, 0.6656, 0.0135], ["N", 0.8329, 0.9961, 0.0144], ["N", 0.6599, 0.1586, 0.0145], ["N", 0.8279, 0.4936, 0.0143], ["N", 0.9993, 0.8283, 0.0133], ["N", 0.0004, 0.3285, 0.0134], ["Ga", 0.1663, 0.6661, 0.0547], ["Ga", 0.3322, 0.9979, 0.055], ["Ga", 0.1665, 0.1667, 0.0557], ["Ga", 0.334, 0.4995, 0.0544], ["Ga", 0.5013, 0.8338, 0.0548], ["Ga", 0.5, 0.3347, 0.0549], ["Ga", 0.6667, 0.6665, 0.0545], ["Ga", 0.8328, 0.9986, 0.0555], ["Ga", 0.6651, 0.1653, 0.0555], ["Ga", 0.8328, 0.4998, 0.0552], ["Ga", 0.0004, 0.8322, 0.0547], ["Ga", 0.001, 0.3335, 0.055], ["N", 0.0, 0.5, 0.0681], ["N", 0.1667, 0.8333, 0.0681], ["N", 0.0, 0.0, 0.0681], ["N", 0.1667, 0.3333, 0.0681], ["N", 0.3333, 0.6667, 0.0681], ["N", 0.3333, 0.1667, 0.0681], ["N", 0.5, 0.5, 0.0681], ["N", 0.6667, 0.8333, 0.0681], ["N", 0.5, 0.0, 0.0681], ["N", 0.6667, 0.3333, 0.0681], ["N", 0.8333, 0.6667, 0.0681], ["N", 0.8333, 0.1667, 0.0681], ["Ga", 0.0, 0.5, 0.1093], ["Ga", 0.1667, 0.8333, 0.1093], ["Ga", 0.0, 0.0, 0.1093], ["Ga", 0.1667, 0.3333, 0.1093], ["Ga", 0.3333, 0.6667, 0.1093], ["Ga", 0.3333, 0.1667, 0.1093], ["Ga", 0.5, 0.5, 0.1093], ["Ga", 0.6667, 0.8333, 0.1093], ["Ga", 0.5, 0.0, 0.1093], ["Ga", 0.6667, 0.3333, 0.1093], ["Ga", 0.8333, 0.6667, 0.1093], ["Ga", 0.8333, 0.1667, 0.1093], ["N", 0.1667, 0.6667, 0.1228], ["N", 0.3333, 1.0, 0.1228], ["N", 0.1667, 0.1667, 0.1228], ["N", 0.3333, 0.5, 0.1228], ["N", 0.5, 0.8333, 0.1228], ["N", 0.5, 0.3333, 0.1228], ["N", 0.6667, 0.6667, 0.1228], ["N", 0.8333, 1.0, 0.1228], ["N", 0.6667, 0.1667, 0.1228], ["N", 0.8333, 0.5, 0.1228], ["N", 0.0, 0.8333, 0.1228], ["N", 1.0, 0.3333, 0.1228], ["Ga", 0.1667, 0.6667, 0.1639], ["Ga", 0.3333, 1.0, 0.1639], ["Ga", 0.1667, 0.1667, 0.1639], ["Ga", 0.3333, 0.5, 0.1639], ["Ga", 0.5, 0.8333, 0.1639], ["Ga", 0.5, 0.3333, 0.1639], ["Ga", 0.6667, 0.6667, 0.1639], ["Ga", 0.8333, 1.0, 0.1639], ["Ga", 0.6667, 0.1667, 0.1639], ["Ga", 0.8333, 0.5, 0.1639], ["Ga", 0.0, 0.8333, 0.1639], ["Ga", 1.0, 0.3333, 0.1639], ["N", 0.0, 0.5, 0.1774], ["N", 0.1667, 0.8333, 0.1774], ["N", 0.0, 0.0, 0.1774], ["N", 0.1667, 0.3333, 0.1774], ["N", 0.3333, 0.6667, 0.1774], ["N", 0.3333, 0.1667, 0.1774], ["N", 0.5, 0.5, 0.1774], ["N", 0.6667, 0.8333, 0.1774], ["N", 0.5, 0.0, 0.1774], ["N", 0.6667, 0.3333, 0.1774], ["N", 0.8333, 0.6667, 0.1774], ["N", 0.8333, 0.1667, 0.1774], ["Ga", 0.0, 0.5, 0.2186], ["Ga", 0.1667, 0.8333, 0.2186], ["Ga", 0.0, 0.0, 0.2186], ["Ga", 0.1667, 0.3333, 0.2186], ["Ga", 0.3333, 0.6667, 0.2186], ["Ga", 0.3333, 0.1667, 0.2186], ["Ga", 0.5, 0.5, 0.2186], ["Ga", 0.6667, 0.8333, 0.2186], ["Ga", 0.5, 0.0, 0.2186], ["Ga", 0.6667, 0.3333, 0.2186], ["Ga", 0.8333, 0.6667, 0.2186], ["Ga", 0.8333, 0.1667, 0.2186], ["N", 0.1667, 0.6667, 0.2321], ["N", 0.3333, 1.0, 0.2321], ["N", 0.1667, 0.1667, 0.2321], ["N", 0.3333, 0.5, 0.2321], ["N", 0.5, 0.8333, 0.2321], ["N", 0.5, 0.3333, 0.2321], ["N", 0.6667, 0.6667, 0.2321], ["N", 0.8333, 1.0, 0.2321], ["N", 0.6667, 0.1667, 0.2321], ["N", 0.8333, 0.5, 0.2321], ["N", 0.0, 0.8333, 0.2321], ["N", 1.0, 0.3333, 0.2321], ["H", 0.3333, 1.0, 0.2535], ["H", 0.1667, 0.1667, 0.2535], ["H", 0.3333, 0.5, 0.2535], ["H", 0.5, 0.8333, 0.2535], ["H", 0.6667, 0.6667, 0.2535], ["H", 0.6667, 0.1667, 0.2535], ["H", 0.8333, 0.5, 0.2535], ["H", 0.0, 0.8333, 0.2535], ["H", 1.0, 0.3333, 0.2535], ["Al", 0.4088, 0.3161, 0.8305], ["La", 0.0594, 0.0035, 0.8155], ["O", 0.7226, 0.8523, 0.9599], ["N", 0.1602, 0.6077, 0.9216], ["O", 0.5805, 0.0942, 0.7956], ["O", 0.012, 0.0311, 0.9638], ["O", 0.3258, 0.152, 0.9638], ["O", 0.3208, 0.3305, 0.7633], ["O", 0.519, 0.6951, 0.8059], ["O", 0.4237, 0.594, 0.7325], ["O", 0.8166, 0.152, 0.9638], ["Al", 0.2379, 0.7205, 0.8897], ["O", 0.6947, 0.6804, 0.852], ["La", 0.9264, 0.7423, 0.8731], ["O", 0.4915, 0.3076, 0.8623], ["O", 0.6371, 0.276, 0.9635], ["La", 0.3166, 0.068, 0.8748], ["O", 0.7202, 0.5786, 0.678], ["O", 0.8326, 0.1108, 0.6602], ["O", 0.9006, 0.5836, 0.9111], ["O", 0.2014, 0.6131, 0.6955], ["O", 0.8075, 0.4585, 0.8616], ["Al", 0.37, 0.6461, 0.7019], ["O", 0.3033, 0.1286, 0.8222], ["O", 0.7781, 0.2901, 0.9148], ["La", 0.9766, 0.9241, 0.738], ["O", 0.9042, 0.0889, 0.9153], ["Al", 0.8178, 0.0134, 0.856], ["La", 0.7251, 0.3251, 0.8219], ["O", 0.1465, 0.338, 0.8879], ["La", 0.7737, 0.4799, 0.7172], ["La", 0.1201, 0.4667, 0.6537], ["La", 0.176, 0.3802, 0.7908], ["O", 0.9883, 0.7079, 0.7139], ["O", 0.4428, 0.5746, 0.6779], ["La", 0.6499, 0.4155, 0.8981], ["O", 0.2345, 0.9096, 0.6838], ["O", 0.4474, 0.9776, 0.961], ["Al", 0.6069, 0.6998, 0.8809], ["La", 0.9666, 0.4035, 0.8826], ["N", 0.6515, 0.8202, 0.6363], ["N", 0.7497, 0.9511, 0.8207], ["O", 0.9901, 0.7668, 0.8274], ["O", 0.6374, 0.3587, 0.633], ["O", 0.53, 0.545, 0.9596], ["O", 0.179, 0.1055, 0.7118], ["Al", 0.697, 0.6813, 0.9469], ["O", 0.1381, 0.3154, 0.687], ["O", 0.7371, 0.6798, 0.7356], ["O", 0.8956, 0.9107, 0.6798], ["O", 0.39, 0.842, 0.9102], ["La", 0.5639, 0.5583, 0.7704], ["O", 0.4317, 0.5652, 0.886], ["Al", 0.3068, 0.0564, 0.705], ["O", 0.479, 0.825, 0.6963], ["La", 0.4274, 0.1761, 0.7723], ["La", 0.501, 0.8929, 0.8227], ["O", 0.8372, 0.6483, 0.6269], ["O", 0.1735, 0.3215, 0.628], ["La", 0.9111, 0.211, 0.7073], ["La", 0.1848, 0.7456, 0.7357], ["O", 0.831, 0.3391, 0.6813], ["O", 0.0558, 0.8305, 0.7719], ["O", 0.0221, 0.108, 0.7773], ["Al", 0.8021, 0.2979, 0.9504], ["O", 0.485, 0.1659, 0.9134], ["La", 0.9958, 0.7692, 0.6648], ["O", 0.5441, 0.3717, 0.8044], ["O", 0.9781, 0.9883, 0.6288], ["N", 0.3325, 0.6531, 0.6321], ["N", 0.9879, 0.0179, 0.8634], ["O", 0.5815, 0.1137, 0.6492], ["O", 0.2216, 0.5975, 0.8634], ["O", 0.8663, 0.3365, 0.7422], ["O", 0.1845, 0.1348, 0.9128], ["O", 0.5555, 0.3644, 0.7393], ["Al", 0.68, 0.5307, 0.6429], ["O", 0.4841, 0.0125, 0.8597], ["Al", 0.3074, 0.7904, 0.9438], ["La", 0.6218, 0.0442, 0.8986], ["O", 0.1278, 0.5586, 0.7669], ["Al", 0.9484, 0.4404, 0.7727], ["Al", 0.0532, 0.1447, 0.8925], ["O", 0.1917, 0.3124, 0.9616], ["Al", 0.1783, 0.154, 0.9487], ["N", 0.884, 0.3289, 0.6207], ["Al", 0.2803, 0.4715, 0.8633], ["Al", 0.4871, 0.6452, 0.6429], ["Al", 0.6906, 0.7626, 0.8196], ["Al", 0.8256, 0.9543, 0.6489], ["O", 0.1479, 0.7772, 0.9601], ["O", 0.9417, 0.4611, 0.9628], ["N", 0.9223, 0.3158, 0.8011], ["La", 0.8009, 0.0958, 0.7789], ["O", 0.3453, 0.1525, 0.629], ["La", 0.1634, 0.1556, 0.657], ["O", 0.855, 0.5244, 0.7836], ["O", 0.4215, 0.2075, 0.6833], ["La", 0.3888, 0.8731, 0.6557], ["La", 0.3537, 0.3608, 0.7153], ["Al", 0.9236, 0.6996, 0.7936], ["Al", 0.0144, 0.6172, 0.9394], ["O", 0.6905, 0.6699, 0.9101], ["O", 0.7807, 0.7293, 0.7933], ["Al", 0.4957, 0.212, 0.6498], ["O", 0.1655, 0.8074, 0.6307], ["N", 0.2908, 0.3863, 0.8321], ["La", 0.3071, 0.5072, 0.9306], ["O", 0.6581, 0.8776, 0.8764], ["O", 0.527, 0.5212, 0.6281], ["O", 0.8314, 0.6599, 0.9616], ["O", 0.3591, 0.6877, 0.9635], ["O", 0.8075, 0.9958, 0.732], ["Al", 0.8605, 0.0256, 0.9487], ["La", 0.6704, 0.7702, 0.7016], ["Al", 0.7705, 0.2307, 0.6507], ["O", 0.8111, 0.1681, 0.8651], ["O", 0.3411, 0.0051, 0.7375], ["O", 0.1661, 0.8246, 0.8794], ["Al", 0.4685, 0.1411, 0.9491]]}, "structure_after_r2scan": {"lattice_angstrom": [[9.567, 5.524, 0.0], [-9.567, 5.524, 0.0], [0.0, 0.0, 47.527]], "sites_fractional": [["Ga", 0.9805, 0.4765, 0.5891], ["Ga", 0.1583, 0.8208, 0.5923], ["Ga", 0.9966, 0.9998, 0.5899], ["Ga", 0.171, 0.3325, 0.5893], ["Ga", 0.3254, 0.6601, 0.5923], ["Ga", 0.336, 0.1652, 0.5902], ["Ga", 0.5029, 0.5004, 0.5889], ["Ga", 0.6642, 0.8334, 0.5947], ["Ga", 0.5006, 0.9987, 0.5831], ["Ga", 0.6805, 0.3379, 0.5944], ["Ga", 0.834, 0.6685, 0.5884], ["Ga", 0.8423, 0.1863, 0.5904], ["N", 0.1553, 0.6536, 0.5779], ["N", 0.3284, 0.9923, 0.5776], ["N", 0.1685, 0.163, 0.577], ["N", 0.3365, 0.4998, 0.5765], ["N", 0.4972, 0.8292, 0.5774], ["N", 0.5051, 0.3322, 0.5778], ["N", 0.6679, 0.6723, 0.5766], ["N", 0.8289, 0.0056, 0.5789], ["N", 0.6641, 0.1674, 0.5765], ["N", 0.8296, 0.5006, 0.5754], ["N", 0.0016, 0.8356, 0.5768], ["N", 0.0107, 0.3322, 0.5733], ["Ga", 0.1649, 0.6643, 0.5367], ["Ga", 0.3307, 0.9988, 0.5356], ["Ga", 0.1665, 0.1665, 0.536], ["Ga", 0.3334, 0.4999, 0.5359], ["Ga", 0.5001, 0.8304, 0.5358], ["Ga", 0.5016, 0.3336, 0.5366], ["Ga", 0.6669, 0.6679, 0.536], ["Ga", 0.8317, 0.0006, 0.5371], ["Ga", 0.6681, 0.1693, 0.5352], ["Ga", 0.8323, 0.4996, 0.5353], ["Ga", 0.0006, 0.8337, 0.5359], ["Ga", 0.0018, 0.3336, 0.5341], ["N", 0.0, 0.5, 0.5222], ["N", 0.1667, 0.8333, 0.5222], ["N", 0.0, 0.0, 0.5222], ["N", 0.1667, 0.3333, 0.5222], ["N", 0.3333, 0.6667, 0.5222], ["N", 0.3333, 0.1667, 0.5222], ["N", 0.5, 0.5, 0.5222], ["N", 0.6667, 0.8333, 0.5222], ["N", 0.5, 0.0, 0.5222], ["N", 0.6667, 0.3333, 0.5222], ["N", 0.8333, 0.6667, 0.5222], ["N", 0.8333, 0.1667, 0.5222], ["Ga", 0.0, 0.5, 0.4811], ["Ga", 0.1667, 0.8333, 0.4811], ["Ga", 0.0, 0.0, 0.4811], ["Ga", 0.1667, 0.3333, 0.4811], ["Ga", 0.3333, 0.6667, 0.4811], ["Ga", 0.3333, 0.1667, 0.4811], ["Ga", 0.5, 0.5, 0.4811], ["Ga", 0.6667, 0.8333, 0.4811], ["Ga", 0.5, 0.0, 0.4811], ["Ga", 0.6667, 0.3333, 0.4811], ["Ga", 0.8333, 0.6667, 0.4811], ["Ga", 0.8333, 0.1667, 0.4811], ["N", 0.1667, 0.6667, 0.4676], ["N", 0.3333, 1.0, 0.4676], ["N", 0.1667, 0.1667, 0.4676], ["N", 0.3333, 0.5, 0.4676], ["N", 0.5, 0.8333, 0.4676], ["N", 0.5, 0.3333, 0.4676], ["N", 0.6667, 0.6667, 0.4676], ["N", 0.8333, 1.0, 0.4676], ["N", 0.6667, 0.1667, 0.4676], ["N", 0.8333, 0.5, 0.4676], ["N", 0.0, 0.8333, 0.4676], ["N", 1.0, 0.3333, 0.4676], ["Ga", 0.1667, 0.6667, 0.4264], ["Ga", 0.3333, 1.0, 0.4264], ["Ga", 0.1667, 0.1667, 0.4264], ["Ga", 0.3333, 0.5, 0.4264], ["Ga", 0.5, 0.8333, 0.4264], ["Ga", 0.5, 0.3333, 0.4264], ["Ga", 0.6667, 0.6667, 0.4264], ["Ga", 0.8333, 1.0, 0.4264], ["Ga", 0.6667, 0.1667, 0.4264], ["Ga", 0.8333, 0.5, 0.4264], ["Ga", 0.0, 0.8333, 0.4264], ["Ga", 1.0, 0.3333, 0.4264], ["N", 0.0, 0.5, 0.4129], ["N", 0.1667, 0.8333, 0.4129], ["N", 0.0, 0.0, 0.4129], ["N", 0.1667, 0.3333, 0.4129], ["N", 0.3333, 0.6667, 0.4129], ["N", 0.3333, 0.1667, 0.4129], ["N", 0.5, 0.5, 0.4129], ["N", 0.6667, 0.8333, 0.4129], ["N", 0.5, 0.0, 0.4129], ["N", 0.6667, 0.3333, 0.4129], ["N", 0.8333, 0.6667, 0.4129], ["N", 0.8333, 0.1667, 0.4129], ["Ga", 0.0, 0.5, 0.3718], ["Ga", 0.1667, 0.8333, 0.3718], ["Ga", 0.0, 0.0, 0.3718], ["Ga", 0.1667, 0.3333, 0.3718], ["Ga", 0.3333, 0.6667, 0.3718], ["Ga", 0.3333, 0.1667, 0.3718], ["Ga", 0.5, 0.5, 0.3718], ["Ga", 0.6667, 0.8333, 0.3718], ["Ga", 0.5, 0.0, 0.3718], ["Ga", 0.6667, 0.3333, 0.3718], ["Ga", 0.8333, 0.6667, 0.3718], ["Ga", 0.8333, 0.1667, 0.3718], ["N", 0.1667, 0.6667, 0.3583], ["N", 0.3333, 1.0, 0.3583], ["N", 0.1667, 0.1667, 0.3583], ["N", 0.3333, 0.5, 0.3583], ["N", 0.5, 0.8333, 0.3583], ["N", 0.5, 0.3333, 0.3583], ["N", 0.6667, 0.6667, 0.3583], ["N", 0.8333, 1.0, 0.3583], ["N", 0.6667, 0.1667, 0.3583], ["N", 0.8333, 0.5, 0.3583], ["N", 0.0, 0.8333, 0.3583], ["N", 1.0, 0.3333, 0.3583], ["H", 0.3333, 1.0, 0.3368], ["H", 0.1667, 0.1667, 0.3368], ["H", 0.3333, 0.5, 0.3368], ["H", 0.5, 0.8333, 0.3368], ["H", 0.6667, 0.6667, 0.3368], ["H", 0.6667, 0.1667, 0.3368], ["H", 0.8333, 0.5, 0.3368], ["H", 0.0, 0.8333, 0.3368], ["H", 1.0, 0.3333, 0.3368], ["Ga", 0.9974, 0.4989, 0.0009], ["Ga", 0.1645, 0.8293, 0.9984], ["Ga", 0.0035, 0.0013, 0.002], ["Ga", 0.1709, 0.3341, 0.9998], ["Ga", 0.3378, 0.6699, 0.0007], ["Ga", 0.333, 0.1665, 0.0031], ["Ga", 0.5049, 0.509, 0.9973], ["Ga", 0.6724, 0.8379, 0.9992], ["Ga", 0.4962, 0.997, 0.9995], ["Ga", 0.6631, 0.3323, 0.0022], ["Ga", 0.8341, 0.6671, 0.9996], ["Ga", 0.8319, 0.1669, 0.0031], ["N", 0.1661, 0.6645, 0.0134], ["N", 0.3299, 0.9961, 0.0138], ["N", 0.1683, 0.1684, 0.0149], ["N", 0.3365, 0.5019, 0.0129], ["N", 0.5067, 0.8381, 0.0133], ["N", 0.4996, 0.339, 0.0132], ["N", 0.6692, 0.6715, 0.0135], ["N", 0.8362, 0.0019, 0.0142], ["N", 0.6625, 0.1638, 0.0145], ["N", 0.8309, 0.4991, 0.0141], ["N", 0.0024, 0.8336, 0.0132], ["N", 0.0031, 0.3343, 0.0133], ["Ga", 0.1667, 0.6667, 0.0544], ["Ga", 0.3325, 0.9984, 0.0547], ["Ga", 0.1667, 0.1673, 0.0554], ["Ga", 0.3344, 0.5003, 0.0541], ["Ga", 0.5017, 0.8345, 0.0544], ["Ga", 0.5002, 0.3355, 0.0546], ["Ga", 0.6667, 0.6672, 0.0542], ["Ga", 0.8331, 0.9993, 0.0551], ["Ga", 0.6652, 0.1656, 0.0552], ["Ga", 0.8331, 0.5005, 0.0549], ["Ga", 0.0007, 0.8329, 0.0544], ["Ga", 0.0014, 0.3342, 0.0547], ["N", 0.0, 0.5, 0.0681], ["N", 0.1667, 0.8333, 0.0681], ["N", 0.0, 0.0, 0.0681], ["N", 0.1667, 0.3333, 0.0681], ["N", 0.3333, 0.6667, 0.0681], ["N", 0.3333, 0.1667, 0.0681], ["N", 0.5, 0.5, 0.0681], ["N", 0.6667, 0.8333, 0.0681], ["N", 0.5, 0.0, 0.0681], ["N", 0.6667, 0.3333, 0.0681], ["N", 0.8333, 0.6667, 0.0681], ["N", 0.8333, 0.1667, 0.0681], ["Ga", 0.0, 0.5, 0.1093], ["Ga", 0.1667, 0.8333, 0.1093], ["Ga", 0.0, 0.0, 0.1093], ["Ga", 0.1667, 0.3333, 0.1093], ["Ga", 0.3333, 0.6667, 0.1093], ["Ga", 0.3333, 0.1667, 0.1093], ["Ga", 0.5, 0.5, 0.1093], ["Ga", 0.6667, 0.8333, 0.1093], ["Ga", 0.5, 0.0, 0.1093], ["Ga", 0.6667, 0.3333, 0.1093], ["Ga", 0.8333, 0.6667, 0.1093], ["Ga", 0.8333, 0.1667, 0.1093], ["N", 0.1667, 0.6667, 0.1228], ["N", 0.3333, 1.0, 0.1228], ["N", 0.1667, 0.1667, 0.1228], ["N", 0.3333, 0.5, 0.1228], ["N", 0.5, 0.8333, 0.1228], ["N", 0.5, 0.3333, 0.1228], ["N", 0.6667, 0.6667, 0.1228], ["N", 0.8333, 1.0, 0.1228], ["N", 0.6667, 0.1667, 0.1228], ["N", 0.8333, 0.5, 0.1228], ["N", 0.0, 0.8333, 0.1228], ["N", 1.0, 0.3333, 0.1228], ["Ga", 0.1667, 0.6667, 0.1639], ["Ga", 0.3333, 1.0, 0.1639], ["Ga", 0.1667, 0.1667, 0.1639], ["Ga", 0.3333, 0.5, 0.1639], ["Ga", 0.5, 0.8333, 0.1639], ["Ga", 0.5, 0.3333, 0.1639], ["Ga", 0.6667, 0.6667, 0.1639], ["Ga", 0.8333, 1.0, 0.1639], ["Ga", 0.6667, 0.1667, 0.1639], ["Ga", 0.8333, 0.5, 0.1639], ["Ga", 0.0, 0.8333, 0.1639], ["Ga", 1.0, 0.3333, 0.1639], ["N", 0.0, 0.5, 0.1774], ["N", 0.1667, 0.8333, 0.1774], ["N", 0.0, 0.0, 0.1774], ["N", 0.1667, 0.3333, 0.1774], ["N", 0.3333, 0.6667, 0.1774], ["N", 0.3333, 0.1667, 0.1774], ["N", 0.5, 0.5, 0.1774], ["N", 0.6667, 0.8333, 0.1774], ["N", 0.5, 0.0, 0.1774], ["N", 0.6667, 0.3333, 0.1774], ["N", 0.8333, 0.6667, 0.1774], ["N", 0.8333, 0.1667, 0.1774], ["Ga", 0.0, 0.5, 0.2186], ["Ga", 0.1667, 0.8333, 0.2186], ["Ga", 0.0, 0.0, 0.2186], ["Ga", 0.1667, 0.3333, 0.2186], ["Ga", 0.3333, 0.6667, 0.2186], ["Ga", 0.3333, 0.1667, 0.2186], ["Ga", 0.5, 0.5, 0.2186], ["Ga", 0.6667, 0.8333, 0.2186], ["Ga", 0.5, 0.0, 0.2186], ["Ga", 0.6667, 0.3333, 0.2186], ["Ga", 0.8333, 0.6667, 0.2186], ["Ga", 0.8333, 0.1667, 0.2186], ["N", 0.1667, 0.6667, 0.2321], ["N", 0.3333, 1.0, 0.2321], ["N", 0.1667, 0.1667, 0.2321], ["N", 0.3333, 0.5, 0.2321], ["N", 0.5, 0.8333, 0.2321], ["N", 0.5, 0.3333, 0.2321], ["N", 0.6667, 0.6667, 0.2321], ["N", 0.8333, 1.0, 0.2321], ["N", 0.6667, 0.1667, 0.2321], ["N", 0.8333, 0.5, 0.2321], ["N", 0.0, 0.8333, 0.2321], ["N", 1.0, 0.3333, 0.2321], ["H", 0.3333, 1.0, 0.2535], ["H", 0.1667, 0.1667, 0.2535], ["H", 0.3333, 0.5, 0.2535], ["H", 0.5, 0.8333, 0.2535], ["H", 0.6667, 0.6667, 0.2535], ["H", 0.6667, 0.1667, 0.2535], ["H", 0.8333, 0.5, 0.2535], ["H", 0.0, 0.8333, 0.2535], ["H", 1.0, 0.3333, 0.2535], ["Al", 0.4124, 0.3337, 0.83], ["La", 0.0639, 0.0229, 0.8148], ["O", 0.727, 0.8642, 0.9596], ["N", 0.1709, 0.6241, 0.9207], ["O", 0.5811, 0.1069, 0.7953], ["O", 0.0175, 0.0406, 0.9634], ["O", 0.33, 0.1612, 0.9635], ["O", 0.32, 0.3429, 0.7631], ["O", 0.529, 0.7179, 0.8055], ["O", 0.4188, 0.6079, 0.7327], ["O", 0.8226, 0.1642, 0.9635], ["Al", 0.2498, 0.7384, 0.889], ["O", 0.7037, 0.7007, 0.8512], ["La", 0.9375, 0.7612, 0.8723], ["O", 0.4944, 0.3282, 0.8622], ["O", 0.6435, 0.2863, 0.9635], ["La", 0.3242, 0.0876, 0.8743], ["O", 0.7155, 0.589, 0.6779], ["O", 0.8298, 0.1194, 0.6581], ["O", 0.9133, 0.6046, 0.9105], ["O", 0.2029, 0.6334, 0.6934], ["O", 0.8125, 0.4741, 0.8613], ["Al", 0.3673, 0.6589, 0.702], ["O", 0.3078, 0.146, 0.8221], ["O", 0.7877, 0.3095, 0.9146], ["La", 0.9749, 0.9386, 0.7381], ["O", 0.9155, 0.1069, 0.9157], ["Al", 0.8273, 0.0315, 0.8561], ["La", 0.7252, 0.334, 0.8219], ["O", 0.1562, 0.3561, 0.8872], ["La", 0.77, 0.4915, 0.7173], ["La", 0.1164, 0.4773, 0.6541], ["La", 0.1754, 0.3956, 0.7897], ["O", 0.9846, 0.7158, 0.7128], ["O", 0.4381, 0.5858, 0.678], ["La", 0.6564, 0.4327, 0.8971], ["O", 0.2265, 0.927, 0.6823], ["O", 0.4543, 0.9897, 0.9606], ["Al", 0.6163, 0.7183, 0.8804], ["La", 0.9752, 0.4242, 0.8816], ["N", 0.651, 0.8246, 0.6354], ["N", 0.7597, 0.972, 0.8207], ["O", 0.9984, 0.7839, 0.8263], ["O", 0.6306, 0.3647, 0.6334], ["O", 0.5342, 0.5552, 0.9593], ["O", 0.1766, 0.1188, 0.7113], ["Al", 0.7005, 0.6931, 0.9465], ["O", 0.1326, 0.3275, 0.6871], ["O", 0.7321, 0.6897, 0.7355], ["O", 0.8942, 0.925, 0.6797], ["O", 0.4013, 0.856, 0.9098], ["La", 0.5651, 0.5724, 0.7711], ["O", 0.4408, 0.5824, 0.8849], ["Al", 0.3044, 0.0699, 0.7046], ["O", 0.4769, 0.8378, 0.696], ["La", 0.4289, 0.1891, 0.7719], ["La", 0.5075, 0.9096, 0.8238], ["O", 0.8309, 0.6492, 0.6265], ["O", 0.16, 0.324, 0.6278], ["La", 0.9028, 0.2199, 0.7067], ["La", 0.1813, 0.7592, 0.7353], ["O", 0.8279, 0.3472, 0.6794], ["O", 0.0599, 0.8422, 0.7706], ["O", 0.0214, 0.1183, 0.7753], ["Al", 0.8096, 0.3121, 0.95], ["O", 0.4915, 0.1826, 0.9134], ["La", 0.9874, 0.7772, 0.6646], ["O", 0.5472, 0.386, 0.804], ["O", 0.9754, 0.9903, 0.6287], ["N", 0.3302, 0.659, 0.6314], ["N", 0.9973, 0.0351, 0.8633], ["O", 0.573, 0.1167, 0.6473], ["O", 0.2335, 0.6177, 0.8624], ["O", 0.8623, 0.3482, 0.7411], ["O", 0.1938, 0.154, 0.9125], ["O", 0.5522, 0.3748, 0.7389], ["Al", 0.674, 0.5366, 0.6433], ["O", 0.4998, 0.0416, 0.8598], ["Al", 0.3148, 0.8008, 0.943], ["La", 0.6323, 0.0638, 0.8986], ["O", 0.1229, 0.5678, 0.765], ["Al", 0.9442, 0.4515, 0.7717], ["Al", 0.0615, 0.163, 0.8922], ["O", 0.1972, 0.3235, 0.9614], ["Al", 0.1836, 0.1659, 0.9482], ["N", 0.862, 0.3301, 0.6179], ["Al", 0.2896, 0.4899, 0.8621], ["Al", 0.4848, 0.6535, 0.6431], ["Al", 0.7003, 0.7838, 0.8191], ["Al", 0.8225, 0.9613, 0.6484], ["O", 0.1555, 0.7891, 0.9598], ["O", 0.9504, 0.4745, 0.9624], ["N", 0.9201, 0.3275, 0.7997], ["La", 0.7996, 0.1072, 0.7782], ["O", 0.3372, 0.1564, 0.629], ["La", 0.1552, 0.1614, 0.6582], ["O", 0.855, 0.5399, 0.7823], ["O", 0.4197, 0.2192, 0.683], ["La", 0.376, 0.8761, 0.6562], ["La", 0.3529, 0.3744, 0.7156], ["Al", 0.9281, 0.7151, 0.793], ["Al", 0.025, 0.6311, 0.9385], ["O", 0.6965, 0.686, 0.9099], ["O", 0.7896, 0.7518, 0.7924], ["Al", 0.4887, 0.2173, 0.6496], ["O", 0.1532, 0.799, 0.6304], ["N", 0.2961, 0.4054, 0.8305], ["La", 0.3119, 0.5178, 0.9289], ["O", 0.6675, 0.8963, 0.8763], ["O", 0.5214, 0.527, 0.6281], ["O", 0.833, 0.6711, 0.9616], ["O", 0.3643, 0.6978, 0.9632], ["O", 0.8007, 0.0052, 0.731], ["Al", 0.8669, 0.0381, 0.9484], ["La", 0.6667, 0.7838, 0.7023], ["Al", 0.7627, 0.235, 0.6496], ["O", 0.8242, 0.1871, 0.8655], ["O", 0.3417, 0.0184, 0.7364], ["O", 0.1784, 0.8425, 0.8789], ["Al", 0.4745, 0.153, 0.9488]]}, "definitions": "The barrier for holes is the channel's valence edge less the insulator's, and that for electrons is the insulator's conduction edge less the channel's. By our own rule, the glass's valence edge passes over one filled level for every 20 anions, which in oxides usually puts it 0.2 to 0.7 eV under the highest, and with nitrogen can put it further. Its conduction edge passes over up to as many empty levels that are spread over fewer than ten atoms.", "run_times": ["r²SCAN and HSE06 on the channel's crystal (4 atoms): 11 s on 16 vCPUs (Intel Xeon).", "melt, quench and vibrations of the glass with PET-MAD, 6 runs (107 atoms): 2,384 to 3,358 s each on 4 vCPUs (AMD EPYC).", "r²SCAN relaxation of the glass in the DFT code, 6 runs (107 atoms): 308 to 1,019 s each on 16 vCPUs (AMD EPYC, Intel Xeon).", "levels of the glass in the DFT code, once with HSE06 and twice with dielectric-dependent PBE0, 6 runs (107 atoms): 234 to 487 s each on 16 vCPUs (AMD EPYC, Intel Xeon).", "melt and quench of the insulator on the channel with PET-MAD, 10 runs (288 atoms): 807 to 1,651 s each on 16 vCPUs (AMD EPYC, Intel Xeon).", "r²SCAN relaxation of the stack in the DFT code, 10 runs (378 atoms): 453 to 1,351 s each on 16 vCPUs (AMD EPYC, Intel Xeon)."]}